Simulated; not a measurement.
{"formula": "RaBe2H6", "space_group": "C2/c", "property": "relaxed structure and formation energy", "method": {"name": "r²SCAN", "program": "dft", "known_error": "On compounds other than oxides and halides in our tests, it missed measured formation enthalpies by 0.06 eV per atom and volumes by 1.6% on average."}, "notes": ["A learned potential took the relaxation's first steps, and DFT finished it. No distortion of lower symmetry was looked for, except any that an order of spins or orbitals brings, so the crystal may be unstable against one.", "The values with spin–orbit coupling rest on a further run, with no atom moved. All the others leave it out.", "The hull is built from a list of measured and predicted phases of these elements, in the same method. Most of those were relaxed by a learned potential and then loosely by DFT, which in a few left the potential's cell as it was.", "The formation energy leaves out zero-point energy, which matters with so much hydrogen.", "A label such as H1 counts that element's sites, in the structure's order.", "The formation energy is relative to bcc Ra, hcp Be and H₂ molecules.", "Our list of phases has no other structure of this formula, so none was compared.", "Nearly all the compounds of Ra from which the hull is built are copies of like elements' compounds, so a missing competing phase is likelier than usual.", "Radium has no stable isotope, so this crystal is radioactive.", "The gap in r²SCAN is typically 20 to 30% too narrow, by our tests."], "structure": {"cell": {"a": 9.565, "b": 10.228, "c": 4.322, "beta": 109.34}, "sites": [["Ra", "4e", 0, 0.1947, 0.25], ["Be", "8f", 0.209, 0.4397, 0.9629], ["H", "8f", 0.1344, 0.0612, 0.8973], ["H", "8f", 0.1558, 0.3212, 0.8007], ["H", "8f", 0.1491, 0.4494, 0.2352]], "relaxed_in": "r²SCAN", "before_relaxation": {"source": "a guess, made by putting other elements into another crystal's structure, with its cell estimated from like compounds, by learned potentials and a fit to DFT's volumes", "space_group": "C2/c", "cell": {"a": 9.673, "b": 10.611, "c": 4.356, "beta": 108.73}, "sites": [["Ra", "4e", 0, 0.2025, 0.25], ["Be", "8f", 0.2111, 0.4396, 0.9854], ["H", "8f", 0.1343, 0.0653, 0.8875], ["H", "8f", 0.1514, 0.3228, 0.8461], ["H", "8f", 0.1557, 0.4566, 0.2595]]}}, "values": {"formation_energy_eV_per_atom": -0.314, "energy_above_hull_meV_per_atom": 0, "cohesive_energy_eV_per_atom": 2.88, "band_gap_eV": 2.9, "gap_is_direct": true, "least_direct_gap_eV": 2.9, "density_g_per_cm3": 4.16, "volume_Å3_per_atom": 11.08, "magnetic_order": "none", "formation_energy_with_spin_orbit_eV_per_atom": -0.313, "band_gap_with_spin_orbit_eV": 2.91, "least_direct_gap_with_spin_orbit_eV": 2.91, "dimensions_of_bonding": 3, "is_polar": false, "nearest_neighbours_Å": {"Be–H": 1.41, "Ra–H": 2.67}, "neighbours": {"Ra": "12 H at 2.67 to 3.10 Å", "Be": "4 H at 1.41 to 1.49 Å [BeH₄ tetrahedron, angles 106 to 114°]", "H1": "1 Be at 1.42 Å and 3 Ra (1 at 2.67, 1 at 2.89 and 1 at 2.99 Å)", "H2": "1 Be at 1.41 Å and 2 Ra at 2.69 and 3.10 Å", "H3": "2 Be at 1.47 and 1.49 Å (114° apart) and 1 Ra at 2.98 Å"}, "shortest_distances_of_other_pairs_Å": {"Be–Be": 2.49, "Ra–Be": 3.49}, "lowest_mixture_of_other_formulas": [{"formula": "RaBeH4", "space_group": "Ama2", "share_of_atoms": 0.667, "formation_energy_eV_per_atom": -0.419, "structure_is_by_analogy": true}, {"formula": "BeH2", "space_group": "Ibam", "share_of_atoms": 0.333, "formation_energy_eV_per_atom": -0.09, "structure_is_from": "the Materials Project"}], "energy_above_that_mixture_meV_per_atom": -5}, "notes_on_the_results": {"notes": ["Through its 12 H, Ra shares faces with 4 Ra, edges with 2 Be, and corners with 10 Be. Through its 4 H, Be shares an edge with 1 Ra, and corners with 5 Ra and 2 Be (Be–H–Be 114°).", "The relaxed crystal is itself among the listed phases, one built by analogy with a form of BaBe₂H₆.", "No moments survive from a start with parallel spins.", "The band gap is direct, at Γ."]}, "run_times": {"relaxation_and_ground_state": ["The learned potential PET-MAD, first guess at the structure, which DFT may not use (18 atoms): 18 s on 4 vCPUs (AMD EPYC).", "r²SCAN single point, 2 runs (18 atoms): 4 s (36 k-points) and 15 s (54 k-points, spin-polarised) on 4 vCPUs (AMD EPYC).", "r²SCAN single point (18 atoms, 192 k-points): 9 s on 16 vCPUs (Intel Xeon).", "r²SCAN relaxation (18 atoms, 54 k-points, 14 steps): 42 s on 16 vCPUs (Intel Xeon).", "r²SCAN single point with band energies (18 atoms, 54 k-points, bands at 84 k-points): 5 s on 16 vCPUs (AMD EPYC).", "r²SCAN single point with band energies (18 atoms, 54 k-points, bands at 5 k-points): 6 s on 4 vCPUs (AMD EPYC).", "r²SCAN+SOC single point with band energies (18 atoms, 36 k-points, bands at 11 k-points): 17 s on 16 vCPUs (Intel Xeon).", "Together these used 22 vCPU-minutes."]}}